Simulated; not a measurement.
{"property": "capture of carriers at a defect's level", "host": "monoclinic HfO₂", "formula": "HfO2", "space_group": "P2_1/c", "defect": "Te on a site of O", "symbol": "Te_O", "level": "(+5/+4)", "lies_on": "site 1 of O's 2 kinds (4 Hf at a mean 2.20 Å in the crystal)", "method": "Every value is calculated by DFT, and not measured, in our plane-wave PAW DFT code. Each is under its method's name: the screened hybrid HSE06; DD-r²SCAN, which is r²SCAN with a share of 1/ε∞ = 0.22 of unscreened exact exchange; the middle-range hybrid HISS; or plain r²SCAN, whose gap is too narrow. The cell has 144 sites, on r²SCAN's lattice, with one mean-value k-point and smooth cutoffs centred on 510 eV (HSE06 and HISS) and 540 eV (DD-r²SCAN and r²SCAN). Each charge's start came from a search of many sites, shapes and spins in r²SCAN and HSE06. HSE06 relaxed those starts. To find two states that a downhill path joins, one charge's structure is then given the other charge and relaxed. Each method relaxed both states at those spins, and followed each along the line through the minima, with closed shells kept unpolarised. Lower electronic states were searched for at both minima's structures, and not at the other points. The points take a looser SCF tolerance than the default, which moved a test's energy by under 0.2 meV. Where the carrier leaves its orbital on the defect, the difference of the two curves is extended as a straight line. Levels have Kumagai and Oba's correction (Phys. Rev. B 89, 195205), and count from that method's own band edges. The ions beyond the cell are added, as a second vibration that a point charge displaces, to the relaxation energies, Huang–Rhys factors, light, barriers and cross-sections. Cross-sections follow Alkauskas, Yan and Van de Walle (Phys. Rev. B 90, 075202), on each method's anharmonic curves. All take HSE06's electron–phonon coupling with the bands within 26 meV of the edge, uncorrected for the cell's charge, and a point charge's Sommerfeld factor at HSE06's harmonic mean mass. That analysis is by our own code. There is no spin–orbit coupling, dispersion term, vibrational entropy or narrowing of the gap by vibrations.", "lab_check": {"result": "This kind missed most of the marks that were set before it was compared with measurements. Only its levels passed. The figures are HSE06's, mostly for Si, Ge and GaN, and no gate oxide or silicon nitride was checked.", "levels": "Passed in HSE06 and DD-r²SCAN, and missed in the other two. 55 of 57 were found, and missed by 0.13 eV on average (10% of the gap), and by up to 0.67. DD-r²SCAN's missed by 0.13, HISS's by 0.18 and r²SCAN's by 0.28. Differences within a host missed by 0.14 eV, which is 90% of their mean size, though those over 0.2 eV had the right sign in 93% of pairs. The only three in oxides (Ga₂O₃ and ZnO) were all about 0.4 eV too shallow (34 to 71% of their depth). HSE06's gaps of GaN and AlN are 8% too narrow, and the other hybrids' 5 to 16% too wide. Oxides' gaps may be further off.", "relaxation_energies": "Missed. 20 were too large by 0.17 eV on average (53% of the measured mean), as an offset and not a factor, and the other hybrids' were larger still. In GaN about 0.07 eV of that comes from how the measured ones are defined. Changes within a host were good to 28%, and those over 0.1 eV had the right sign in 96% of pairs. Ten phonon energies were 37% too low, largely as they leave out the ions beyond the cell.", "light": "Missed. All 16 energies were too low, by 0.45 eV on average (17%; DD-r²SCAN's missed by 12% and HISS's by 11%) and by up to 1.3 in ZnO, though changes over 0.2 eV within a host all had the right sign. Ten widths in GaN were within 11% on average, but their order was unreliable.", "cross_sections": "Missed badly. 30 of 44 got a value. The 16 that release under three times their relaxation energy were off by a median factor of 10, and by up to 10⁵. The other 14 were off by a median factor of about 6,000, and by up to 10¹⁰ or more, nearly all too low, as were all 7 at attractive centres.", "barriers": "Missed. The cross-sections' own had a value for only 11, which missed by 0.02 eV on average, or as much as their size. Of the 16 classical barriers on the curves, 8 were under 0.1 eV, and the rest were 0.12 to 2.3 eV. So a high barrier or a small cross-section here doesn't show that the real capture is slow."}, "known_error": "A random sample, of 69 levels of 25 defects, was repeated in HSE06 in a cell about twice as large, at one k-point. In gaps over 2 eV the levels moved by 0.3% of the gap on average, the relaxation energies by 1.5% of their mean and the barriers by 5% of theirs. In narrower gaps those were 1.3%, 7% and 27%, the last mostly in a few cases. Cross-sections typically moved under twofold, but at worst by over 10⁵ (in Ge). By the later, fuller set of those repeats, about one in nine distances between the minima, and one in seven Huang–Rhys factors, moved by 10% or more. Searching 26 crossings in all coordinates changed their barriers by about 20% of their mean, and lowered 5 by over 0.1 eV. In a small cell, VASP's HSE06 repeated 172 sums of the two relaxation energies to 0.3% of their mean in the wider gaps, and to 0.5% in the narrower. In one more it ended in another electronic state, and was 55% higher. A barrier that rests on an extended curve is rough. Searching 47 defects again, with three times the random moves, found a state that was over 0.1 eV lower at 5 of their 154 stable charges (3%), all in oxides.", "definitions": "Q is the mass-weighted distance along the straight line from the higher charge's minimum (x = 0) to the lower's (x = 1). A charge's relaxation energy is its energy at the other's structure above its own minimum. Its phonon energy is from the cell's curvature along Q about that minimum, and its Huang–Rhys factor counts the phonons in its relaxation. A barrier on the curves is the least classical energy at which the two states meet, with the carrier at its band's edge. Tunnelling or a crossing off the line can make a real activation energy far lower, and a repulsive centre's field adds to it. Marcus's is (released − λ)²/4λ, for the mean relaxation energy λ, where the two are within twofold. A capture is inverted if it releases more than the final charge's relaxation energy. Light's energies are vertical ones, between the level and that band's edge. They're given where they lie in the gap and both charges keep the carrier on the defect, and don't show that it glows. A width is at half height, for a Gaussian. It takes one vibration along the line for all those in the cell, and so is narrower than they would give wherever soft and stiff ones both take part. A cross-section is for direct capture by many phonons alone, into one final structure, and is the coefficient over √(3kT/m), with the density-of-states mass. It leaves out capture through excited or hydrogen-like states, other vibrations, Auger capture and light, so a real one can be far larger. The carrier is taken to be in its band, though many oxides trap holes by themselves. A host's atom between the sites, with an empty site beside it, has sometimes just swung aside by about 1 Å, with its bonds whole. A small v is a vacancy.", "notes_with_values_in_HSE06_unless_they_name_another_method": ["In this host HSE06 traps a hole with no defect, about 0.11 eV from its band's edge. So a defect binds one only by as much as its level is deeper than that.", "Some of these results are doubtful; see the notes after them."], "band_gap_eV": {"HSE06": 5.72, "DD-r²SCAN": 6.58, "HISS": 6.58, "r²SCAN": 4.59}, "level_above_valence_band_eV": {"HSE06": 0.7, "DD-r²SCAN": 1.12, "HISS": 1.11, "r²SCAN": 0.11}, "distance_between_the_minima_u½Å": {"HSE06": 3.45, "DD-r²SCAN": 3.62, "HISS": 3.68, "r²SCAN": 3.23}, "longest_move_of_an_atom_Å": {"HSE06": 0.19, "DD-r²SCAN": 0.2, "HISS": 0.21, "r²SCAN": 0.18}, "part_of_each_relaxation_energy_from_ions_beyond_the_cell_eV": 0.28, "states": [{"charge": 5, "net_spin_μB": 1, "structure_in_HSE06": "One Hf lies between the sites, with 6 O at 1.98 to 2.20 Å and 1 Te at 2.75 Å. One Te lies between the sites, with 3 O at 1.87 to 2.16 Å and 4 Hf at 2.75 to 3.20 Å. A 4-fold site of O is empty, 3.55 Å from the Hf and 1.38 Å from the Te. A 7-fold site of Hf is empty, 1.72 Å from the Hf and 1.15 Å from the Te. The two empty sites are 2.24 Å apart. Those two atoms are 2.75 Å apart.", "relaxation_energy_eV": {"HSE06": 0.9, "DD-r²SCAN": 0.95, "HISS": 1.01, "r²SCAN": 0.77}, "phonon_energy_meV": {"HSE06": 22, "DD-r²SCAN": 23, "HISS": 23, "r²SCAN": 22}, "Huang_Rhys_factor": {"HSE06": 31.0, "DD-r²SCAN": 33.0, "HISS": 35.0, "r²SCAN": 26.0}}, {"charge": 4, "net_spin_μB": 0, "structure_in_HSE06": "One Hf lies between the sites, with 6 O at 1.99 to 2.27 Å and 1 Te at 2.67 Å. One Te lies between the sites, with 3 O at 1.90 to 2.45 Å and 4 Hf at 2.67 to 3.26 Å. A 4-fold site of O is empty, 3.46 Å from the Hf and 1.38 Å from the Te. A 7-fold site of Hf is empty, 1.62 Å from the Hf and 1.13 Å from the Te. The two empty sites are 2.24 Å apart. Those two atoms are 2.67 Å apart.", "relaxation_energy_eV": {"HSE06": 1.11, "DD-r²SCAN": 1.18, "HISS": 1.25, "r²SCAN": 0.98}, "phonon_energy_meV": {"HSE06": 24, "DD-r²SCAN": 24, "HISS": 24, "r²SCAN": 23}, "Huang_Rhys_factor": {"HSE06": 38.0, "DD-r²SCAN": 41.0, "HISS": 43.0, "r²SCAN": 33.0}}], "electron_capture": {"reaction": "Te_O(+5) + e⁻ → Te_O(+4)", "centre": "attractive", "energy_released_eV": {"HSE06": 5.02, "DD-r²SCAN": 5.46, "HISS": 5.47, "r²SCAN": 4.48}, "barrier_on_the_curves_eV": {"HSE06": "over 2.5", "DD-r²SCAN": "over 2.5", "HISS": "over 2.5", "r²SCAN": "over 2.5"}, "Marcus's_barrier_eV": {"HSE06": "over 2.5", "DD-r²SCAN": "over 2.5", "HISS": "over 2.5", "r²SCAN": "over 2.5"}, "emitted_light_eV": {"HSE06": 3.91, "DD-r²SCAN": 4.28, "HISS": 4.22, "r²SCAN": 3.49}, "its_width_at_0_K_eV": {"HSE06": 0.5, "DD-r²SCAN": 0.51, "HISS": 0.52, "r²SCAN": 0.49}, "absorbed_light_that_frees_the_carrier_eV": {"DD-r²SCAN": 6.41, "HISS": 6.48}, "doubts_on_the_cross_section": "In HSE06 the capture releases over three times its relaxation energy, where one vibration gives far too little, and other routes usually take over. An attractive centre often captures much faster through its hydrogen-like states.", "direct_multiphonon_cross_section_at_300_K_cm²": {"HSE06": "under 1e-24", "DD-r²SCAN": "under 1e-24", "HISS": "under 1e-24", "r²SCAN": "under 1e-24"}, "in_HSE06": {"coupling_eV_per_u½Å": 0.0014, "coupling_taken_at": "Te_O(+4)", "Sommerfeld_factor_at_300_K": 52.0}}, "hole_capture": {"reaction": "Te_O(+4) + h⁺ → Te_O(+5)", "centre": "repulsive", "energy_released_eV": {"HSE06": 0.7, "DD-r²SCAN": 1.12, "HISS": 1.11, "r²SCAN": 0.11}, "barrier_on_the_curves_eV": {"HSE06": 0.01, "DD-r²SCAN": 0.01, "HISS": 0.0}, "Marcus's_barrier_eV": {"HSE06": 0.02, "DD-r²SCAN": 0.0, "HISS": 0.0, "r²SCAN": 0.17}, "emitted_light_eV": {"DD-r²SCAN": 0.17, "HISS": 0.1}, "absorbed_light_that_frees_the_carrier_eV": {"HSE06": 1.81, "DD-r²SCAN": 2.3, "HISS": 2.36, "r²SCAN": 1.09}, "doubts_on_the_cross_section": "A point charge overstates the repulsion of so heavy or weakly screened a carrier.", "direct_multiphonon_cross_section_at_300_K_cm²": {"HSE06": 1.8e-24, "DD-r²SCAN": 2.7e-24, "HISS": 3.2e-24, "r²SCAN": "under 1e-24"}, "its_range_among_the_hybrids_in_decades": 0.2, "in_HSE06": {"coupling_eV_per_u½Å": 0.0083, "coupling_taken_at": "Te_O(+5)", "Sommerfeld_factor_at_300_K": 8.4e-10, "coefficient_at_300_K_cm³_per_s": 1.2e-17, "cross_section_cm²": {"150 K": "under 1e-24", "450 K": 3.2e-23}}}, "agreement_between_methods": {"the_level_lies": {"in the gap's lower half": "HSE06, DD-r²SCAN, HISS and r²SCAN"}, "the_lower_barrier_on_the_curves_is": {"the hole's": "HSE06, DD-r²SCAN, HISS and r²SCAN"}, "the_electron's_capture_is": {"inverted": "HSE06, DD-r²SCAN, HISS and r²SCAN"}, "the_hole's_capture_is": {"not inverted": "HSE06 and r²SCAN", "inverted": "DD-r²SCAN and HISS"}, "range_of_λ_among_the_hybrids_as_percent_of_its_mean": 12}, "atoms_in_HSE06": {"orbital_that_takes_the_carrier": "By Löwdin's projections at x = 0.5 and one k-point, which can make like atoms differ, it has 41% on Te1 (mostly p), 8% on O4 (mostly p), 6% on Hf1 (mostly d) and 5% on O2 (mostly p), and 2% on the half of the atoms that is furthest from the defect.", "bonds_and_near_distances_that_change_most_Å_from_+5_to_+4": ["O4–Te1 2.158 → 2.450", "Hf1–O11 2.985 → 3.155", "Hf7–Te1 3.863 → 3.706", "Hf4–Te1 2.993 → 2.857", "Hf6–O4 2.235 → 2.111", "Hf5–Te1 3.158 → 3.273"], "columns": "atom | place at x = 0, in Å from the defect's middle | move to x = 1, in Å | moments at x = 0 and 1, in μB | Bader charges likewise", "nearest_atoms": ["Hf1 | 0.98 -0.33 -1.66 | 0.00 0.03 0.11 | 0.07 0.00 | 2.59 2.58", "Te1 | -0.15 -0.12 0.84 | -0.16 -0.09 -0.05 | 0.40 0.00 | 1.74 1.28", "O1 | 0.90 -1.20 1.94 | -0.04 0.00 -0.02 | 0.04 0.00 | -1.27 -1.28", "O2 | -1.43 -1.61 0.97 | -0.11 -0.10 0.02 | 0.08 0.00 | -1.31 -1.31", "O3 | 1.34 -2.11 -0.90 | 0.00 -0.04 -0.01 | 0.04 0.00 | -1.31 -1.33", "O4 | 1.80 0.47 0.12 | 0.13 0.04 -0.03 | 0.10 0.00 | -1.32 -1.35", "O5 | -0.55 1.03 -1.57 | -0.01 0.02 -0.12 | 0.06 0.00 | -1.38 -1.40", "O6 | 1.70 -1.18 -3.38 | -0.03 0.04 0.03 | 0.01 0.00 | -1.37 -1.39", "O7 | 2.16 1.20 -2.40 | -0.01 0.01 -0.01 | 0.00 0.00 | -1.39 -1.39", "O8 | -2.97 0.54 0.29 | 0.00 -0.02 -0.03 | 0.00 0.00 | -1.37 -1.37", "O9 | -0.83 -1.53 -1.97 | -0.04 -0.02 0.02 | 0.02 0.00 | -1.38 -1.39", "O10 | -1.35 3.22 0.83 | 0.00 -0.01 -0.02 | 0.00 0.00 | -1.42 -1.43", "Hf2 | -0.27 2.56 2.59 | -0.01 -0.04 -0.02 | 0.02 0.00 | 2.73 2.73", "Hf3 | -2.21 2.12 -0.73 | 0.01 -0.01 -0.03 | 0.00 0.00 | 2.77 2.77", "Hf4 | -2.81 -0.20 2.21 | 0.03 0.03 0.02 | 0.02 0.00 | 2.72 2.69", "O11 | -0.09 0.96 -4.13 | -0.01 0.03 -0.08 | 0.00 0.00 | -1.41 -1.41", "Hf5 | 2.77 -0.14 2.05 | -0.04 0.01 -0.03 | 0.00 0.00 | 2.78 2.79", "Hf6 | 3.08 2.14 -0.62 | 0.00 -0.02 0.01 | 0.01 0.00 | 2.79 2.79", "Hf7 | -2.07 -3.12 -0.65 | 0.00 -0.01 -0.01 | 0.00 0.00 | 2.80 2.80"]}, "curves_in_HSE06": {"columns": "x | Q in u½Å | the cell's energy in eV above its own minimum, of Te_O(+5) | of Te_O(+4). Brackets mark a point that the curve leaves out, as one charge's electrons are changing their state there or before it, and a dash one that wasn't obtained.", "points": ["-1.55 | -5.36 | 2.657 | 6.267", "-1.21 | -4.18 | 1.448 | 4.477", "-0.85 | -2.94 | 0.640 | 3.003", "-0.46 | -1.58 | 0.166 | 1.795", "0.00 | 0.00 | 0.000 | 0.823", "0.25 | 0.86 | 0.043 | 0.458", "0.50 | 1.73 | 0.164 | 0.202", "0.75 | 2.59 | 0.357 | 0.050", "1.00 | 3.45 | 0.614 | 0.000", "1.42 | 4.90 | 1.177 | 0.138", "1.87 | 6.46 | (1.923) | 0.599", "2.33 | 8.05 | – | 1.401", "2.81 | 9.71 | – | 2.602"]}, "host_crystal": {"primitive_cell_Å": ["5.1136 0.0000 -0.0068", "0.0000 5.1816 0.0000", "-0.8647 0.0000 5.2237"], "supercell_matrix": [[-1, 2, -1], [1, 2, 1], [2, -1, -1]], "nearest_image_Å": 12.4, "means_over_directions_in_r²SCAN": {"optical_permittivity": 4.55, "static_permittivity": 17.6, "mean_longitudinal_optical_phonon_meV": 83}, "masses_of_one_band_and_valley_in_HSE06": {"electron": {"density_of_states": 1.6, "harmonic_mean": 1.3}, "hole": {"density_of_states": 3.1, "harmonic_mean": 2.7}}}, "notes_on_the_results": {"notes_with_values_in_HSE06_unless_they_name_another_method": ["This Te_O(+5) lies 0.21 eV above the lowest that was found at that charge, and so is metastable. The level between the two charges' lowest states is at 0.91 eV from the valence band's edge.", "In Te_O(+5), Te has left its site.", "Te_O(+5) is never the lowest charge (a negative U), by at least 0.14 eV: +6 and +4 are equal at 1.05 eV from the valence band's edge.", "In Te_O(+4), Te has left its site.", "In HSE06, DD-r²SCAN, HISS and r²SCAN the charge correction of Te_O(+5) is large or fits poorly, so the level is less sure.", "In HSE06, DD-r²SCAN, HISS and r²SCAN the charge correction of Te_O(+4) is large or fits poorly, so the level is less sure."]}, "run_times": ["HSE06 relaxation and search for lower electronic states in our DFT code, 4 runs (144 atoms): 31 to 37 s each on one H200.", "HSE06 in our DFT code: both charges' relaxations, the points of both curves, and the searches for lower electronic states (144 atoms): 214 s on one H200.", "HSE06 relaxation of the perfect supercell, and band edges in the primitive cell, in our DFT code (144 atoms): 19 s on one H200.", "HSE06 electron–phonon couplings with the band edges in our DFT code (144 atoms): 151 s on one H200.", "DD-r²SCAN in our DFT code: both charges' relaxations, the points of both curves, and the searches for lower electronic states (144 atoms): 257 s on one H200.", "DD-r²SCAN relaxation of the perfect supercell, and band edges in the primitive cell, in our DFT code (144 atoms): 17 s on one H200.", "HISS in our DFT code: both charges' relaxations, the points of both curves, and the searches for lower electronic states (144 atoms): 287 s on one H200.", "HISS relaxation of the perfect supercell, and band edges in the primitive cell, in our DFT code (144 atoms): 49 s on one H200.", "r²SCAN in our DFT code: both charges' relaxations, the points of both curves, and the searches for lower electronic states (144 atoms): 931 s on 32 vCPUs (AMD EPYC).", "r²SCAN relaxation of the perfect supercell, and band edges in the primitive cell, in our DFT code (144 atoms): 20 s on 32 vCPUs (AMD EPYC)."]}